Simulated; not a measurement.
{"formula": "Y5TeSe5", "space_group": "C2/m", "property": "Bader charges", "method": {"name": "r²SCAN+rVV10, with Bader's analysis of the density", "program": "our DFT code", "known_error": "In our tests on over 100 crystals, our DFT code's and VASP's mean charges of an element differed by 0.01 e in the median, and by about 0.3 e at most, in perchlorates, where our DFT code's match a calculation with all the electrons."}, "notes": ["Sites are numbered by element in the order of the structure's list, and are given only where an element's atoms differ by 0.05 e or more.", "A Bader charge is not an oxidation state: in a salt it's usually smaller, and in an alloy it also counts how the atoms share the space.", "Our own script averages the atoms' charges, and gives any maximum of the density on a bond between two like atoms of a non-metal or metalloid to those atoms.", "Electrons between the atoms, as in an electride, count as an atom's unless the density has a maximum there.", "The values leave out spin–orbit coupling."], "structure": {"cell": {"a": 12.906, "b": 5.816, "c": 8.198, "beta": 108.13}, "sites": [["Y", "2a", 0, 0, 0], ["Y", "4i", 0.3308, 0, 0.6521], ["Y", "4i", 0.3338, 0, 0.182], ["Te", "2b", 0, 0.5, 0], ["Se", "2d", 0, 0.5, 0.5], ["Se", "4i", 0.1613, 0, 0.3346], ["Se", "4i", 0.1711, 0, 0.8378]], "relaxed_in": "r²SCAN+rVV10", "starting_structure": "a calculated one from the Alexandria database"}, "values": {"mean_charges_e": {"Y": 1.78, "Te": -1.59, "Se": -1.46}, "charges_of_unlike_sites_e": {"Y1": 1.73, "Y2": 1.78, "Y3": 1.8, "Se1": -1.4, "Se2": -1.49, "Se3": -1.46}, "mean_basin_volumes_Å3": {"Y": 15.9, "Te": 37.2, "Se": 35.1}}, "ground_state": {"method": "r²SCAN+rVV10", "program": "our DFT code", "energy_above_hull_meV_per_atom": 59, "magnetic_order": "none"}, "run_times": {"this_property": ["Our DFT code, r²SCAN+rVV10 single point with Bader charges (11 atoms, 288 k-points): 21 s on 16 vCPUs (AMD EPYC)."]}}